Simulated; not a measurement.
{"formula": "CrFePd4", "space_group": "P4/mmm", "property": "plasma frequency and Fermi velocity", "method": {"name": "r²SCAN", "program": "The DFT code and BoltzTraP2 26.3.1", "known_error": "In our tests on 28 metals, its plasma frequencies missed the measured ones by 13% in the median and were mostly too high, most of all in the magnets Fe and FeSn, at 1.7 and 2.6 times the measured."}, "notes": ["BoltzTraP2 interpolated the bands from 2700 irreducible k-points. The sums over the Fermi surface are at 300 K, without spin–orbit coupling. The plasma frequency is Drude's, unscreened. All electrons are taken to have one mean free path λ, which isn't calculated. Correlations that make electrons heavier are left out.", "These are the figures of the magnetic order that is given, and can change much with that order.", "The remaining notes are on the crystal's structure and ground state.", "r²SCAN puts the magnetic metals Cr, Fe and Co too low in energy beside many of their compounds, so one that has been made can seem unstable, most of all where that element is among its competing phases.", "r²SCAN can give a metal moments that are too large, or that the real one lacks, and can choose the wrong order."], "values": {"plasma_frequency_eV": 3.22, "rms_fermi_velocity_1e5_m_per_s": 2.74, "resistivity_times_mean_free_path_1e-16_ohm_m2": 15.2, "lowest_plasma_frequency_eV": 1.98, "highest_plasma_frequency_eV": 3.69, "resistivity_times_mean_free_path_along_best_axis_1e-16_ohm_m2": 11.8, "resistivity_times_mean_free_path_along_worst_axis_1e-16_ohm_m2": 36.4}, "structure": {"cell": {"a": 2.756, "c": 11.332}, "sites": [["Cr", "1a", 0, 0, 0], ["Fe", "1d", 0.5, 0.5, 0.5], ["Pd", "2g", 0, 0, 0.3436], ["Pd", "2h", 0.5, 0.5, 0.1625]], "relaxed_in": "r²SCAN", "starting_structure": "a calculated one from the Alexandria database"}, "ground_state": {"method": "r²SCAN", "program": "dft", "energy_above_hull_meV_per_atom": 7, "magnetic_order": "antiferromagnetic"}, "notes_on_the_results": {"notes": ["The plasma frequency is 3.69 eV in the ab plane and 1.98 along c, with a root mean square of 3.22. On their own k-mesh, these sums have 0.76 states per eV and atom at the Fermi level.", "The resistivity times λ is 11.8 × 10⁻¹⁶ Ω m² in the ab plane and 36.4 along c, with a harmonic mean of 15.2."]}, "run_times": {"this_property": ["r²SCAN single point with band energies, 36 runs (24 atoms, 324 k-points, spin-polarised): from 61 s (bands at 36 k-points) to 2.5 min (bands at 178 k-points) on 16 vCPUs (AMD EPYC), summing to 69 min.", "BoltzTraP2, band interpolation and Boltzmann transport, 6 runs (24 atoms): from 6 s (40 bands, 36 irreducible k-points) to 93 s (42 bands, 2,700 irreducible k-points) on 4 vCPUs (AMD EPYC), summing to 2.5 min.", "Together these used 19 vCPU-hours."]}}